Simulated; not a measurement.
{"formula": "Ni2Pd", "space_group": "Fd-3m", "property": "orbital make-up of the electronic states", "method": {"name": "r²SCAN, with Löwdin's projections of the states", "program": "our DFT code", "known_error": "In our tests on 61 crystals, our DFT code and VASP agreed within 0.05 eV on a centre and 1 point on a share nine times in ten, but another choice of orbitals often changes a share by 10 to 60% of itself, and typically moves a centre by 0.1 eV, or by 0.3 for an early metal's d and 0.7 for a metal's p."}, "notes": ["Our DFT code projects the states on free atoms' orbitals, made orthogonal by Löwdin's method, and our own script averages over energy, so counts and shares are approximate.", "A shell's centre is the mean energy of the middle 80% of its filled states, over all its element's atoms, and its marks are the means around their 10% and 90% points. Its count includes its share of the bonds, so a formally empty shell has one too.", "Energies are from the Fermi level, and states are counted down to −12 eV. A shell may have gaps between its marks, so its centre is a mean and needn't be a level. Weight in a distant band can pull a mark far out, and the centre too.", "Densities of states are of both spins, and are converged to about 5%, except beside narrow peaks and in dips. Those at the Fermi level are averaged over about 0.1 eV, so beside a steep edge they take in its tail.", "The rest of the states lies in shells that aren't named, such as most elements' outer s, or in no orbital, as between the atoms. Most metals' empty p shells aren't projected on, so their neighbours' counts and shares take in part of that weight.", "The remaining notes are on the crystal's structure and ground state.", "r²SCAN can give a metal moments that are too large, or that the real one lacks, and can choose the wrong order."], "caution": "The crystal's structure or ground state is in some doubt; see the notes after the results.", "structure": {"origin_choice": 2, "cell": {"a": 6.624}, "sites": [["Ni", "16c", 0, 0, 0], ["Pd", "8b", 0.375, 0.375, 0.375]], "relaxed_in": "r²SCAN", "starting_structure": "a calculated one from the Alexandria database"}, "values": {"filled_shells": {"Ni 3d": {"electrons_per_atom": 8.8, "centre_eV": -2.01, "lower_mark_eV": -4.1, "upper_mark_eV": -0.4}, "Pd 4d": {"electrons_per_atom": 9.3, "centre_eV": -2.82, "lower_mark_eV": -4.7, "upper_mark_eV": -0.7}}, "states_at_the_fermi_level_per_eV_per_atom": 1.39, "mean_states_per_eV_per_atom_in_ranges_from_the_fermi_level": {"−1.5 to 0 eV": 2.17, "−0.3 to 0 eV": 1.71, "0 to 0.3 eV": 0.96, "0 to 1.5 eV": 0.6}, "shares_at_the_fermi_level_percent": {"Ni 3d": 76, "Pd 4d": 19, "the rest": 5}, "states_at_the_fermi_level_per_eV_per_atom_of_its_element": {"Ni 3d": 1.57, "Pd 4d": 0.79}}, "ground_state": {"method": "r²SCAN", "program": "our DFT code", "energy_above_hull_meV_per_atom": 81, "magnetic_order": "ferromagnetic"}, "notes_on_the_results": {"notes": ["Within 1.5 eV of the Fermi level the density of states, per eV and atom and averaged over about 0.1 eV, is highest (2.69) at −0.70 eV. It stays above half of that from −1.78 to +0.03 eV, which reaches beyond those 1.5 eV. Within 1.5 eV of the Fermi level it is lowest (0.28) at the upper end of that range.", "The remaining notes are on the crystal's structure and ground state.", "Another structure of this formula, one from Alexandria in space group I4/mmm, lies 34 meV per atom below the crystal."]}, "run_times": {"this_property": ["Our DFT code, r²SCAN single point with density of states (6 atoms, 9×9×9 k-mesh, 17×17×17 k-mesh for the density of states, spin-polarised): 47 s on 4 vCPUs (AMD EPYC)."]}}